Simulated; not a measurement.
{"formula": "BaMgPF", "space_group": "P4/nmm", "property": "Seebeck coefficient against doping and temperature", "of": {"carriers": "holes"}, "method": {"name": "Boltzmann equation at a constant relaxation time, on HSE06's bands with spin–orbit coupling, as our own script fitted them to its levels and r²SCAN's", "program": "The DFT code and BoltzTraP2 26.3.1", "known_error": "In our only tests with gaps over 1 eV in r²SCAN, on three oxides and TiCoSb, whose gaps reach 2.2 eV, it fell short of all 14 measured coefficients, typically by a third. Our checks add no k-points between the lines that a note describes, so a value can occasionally be off by several times what they show, above all where many bands cross near an edge, as in a supercell."}, "notes": ["Each mass is that of one parabolic band with as many holes and the same conductivity or Seebeck coefficient.", "While one sign of carrier conducts, the coefficient depends on how the relaxation time changes with energy, and not on its length. The second set of values has scattering in proportion to the density of states, which in doped crystals missed measurements by more, nearly always falling short, and sometimes had the wrong sign.", "Doping only moves the Fermi level in the static crystal's bands, which is crude at 10²¹ per cm³. Phonon drag and polarons are left out, and whether the crystal can be so doped or so heated isn't calculated.", "The remaining notes are on the crystal's structure and ground state.", "The gap in r²SCAN is typically 20 to 30% too narrow, by our tests."], "caution": "Some of these results are doubtful; see the notes after them.", "structure": {"origin_choice": 2, "cell": {"a": 4.319, "c": 9.518}, "sites": [["Ba", "2c", 0.25, 0.25, 0.3404], ["Mg", "2a", 0.75, 0.25, 0], ["P", "2c", 0.25, 0.25, 0.8478], ["F", "2b", 0.75, 0.25, 0.5]], "relaxed_in": "r²SCAN", "starting_structure": "a calculated one, made by putting other elements into a structure from the Materials Project or the Crystallography Open Database and relaxing it with the learned potential PET-OMat"}, "values": {"net_doping_per_cm3": [1e+18, 1e+19, 1e+20, 1e+21], "seebeck_coefficient_microvolt_per_K": {"300 K": [633, 436, 246, 78], "600 K": [724, 526, 329, 147], "900 K": [781, 583, 385, 198]}, "seebeck_coefficient_with_scattering_by_density_of_states_microvolt_per_K": {"300 K": [567, 370, 189, 29], "600 K": [662, 464, 269, 88], "900 K": [723, 525, 328, 148]}, "seebeck_coefficient_by_axis_microvolt_per_K": {"a": {"300 K": [633, 436, 246, 78], "600 K": [724, 525, 329, 146], "900 K": [781, 582, 385, 198]}, "c": {"300 K": [null, null, null, null], "600 K": [null, null, null, null], "900 K": [null, null, null, null]}}, "conductivity_over_relaxation_time_1e18_per_ohm_m_s": {"300 K": [0.026, 0.26, 2.6, 26], "600 K": [0.023, 0.23, 2.3, 20], "900 K": [0.02, 0.2, 1.9, 18]}, "conductivity_over_relaxation_time_by_axis_1e18_per_ohm_m_s": {"a": {"300 K": [0.04, 0.4, 3.9, 38], "600 K": [0.035, 0.35, 3.4, 30], "900 K": [0.029, 0.29, 2.9, 26]}, "c": {"300 K": [null, null, null, null], "600 K": [null, null, null, null], "900 K": [null, null, null, null]}}, "fermi_level_below_the_valence_band_top_eV": {"300 K": [-0.12, -0.06, 0.01, 0.12], "600 K": [-0.3, -0.19, -0.06, 0.09], "900 K": [-0.52, -0.34, -0.16, 0.04]}, "conductivity_mass_in_electron_masses": {"300 K": [1.1, 1.1, 1.1, 1.1], "600 K": [1.2, 1.2, 1.2, 1.4], "900 K": [1.4, 1.4, 1.5, 1.6]}, "seebeck_mass_in_electron_masses": {"300 K": [2.9, 3.0, 3.1, 2.7], "600 K": [3.0, 3.0, 3.0, 3.0], "900 K": [3.1, 3.1, 3.1, 3.2]}, "highest_power_factor_over_relaxation_time_1e10_W_per_m_K2_s": {"300 K": 22, "600 K": 44, "900 K": 70}, "doping_at_that_power_factor_per_cm3": {"300 K": 4e+20, "600 K": 8e+20, "900 K": 1e+21}, "seebeck_coefficient_at_that_power_factor_microvolt_per_K": {"300 K": 143, "600 K": 166, "900 K": 198}, "gap_of_these_bands_eV": 2.43}, "ground_state": {"method": "r²SCAN", "program": "dft", "energy_above_hull_meV_per_atom": 0, "magnetic_order": "none"}, "notes_on_the_results": {"notes": ["The bands are r²SCAN's, corrected by a fit to HSE06's own levels at 53 k-points. Near the edges the fit misses a point that is left out of it by about 2 meV, on average.", "The bands have a gap of 2.43 eV, against a gap of 2.11 eV in r²SCAN with spin–orbit coupling.", "Within 0.3 eV of their top, the valence bands have maxima at Γ (one valley), at Γ (one valley, 0.06 eV lower), at a point near k = (0.21, 0.15, 0.42) (4 valleys, 0.14 eV lower) and at a point near k = (0.29, 0, 0.46) (4 valleys, 0.23 eV lower). Here k is in the reciprocal axes of the conventional cell. Valleys with a barrier of under 15 meV between them count as one. Where two bands cross, the interpolation can make the crossing look like a valley.", "The sums count the calculated bands' states within 1.2 eV of the band edges, with BoltzTraP2's limit on the Fermi function's argument (fd._FD_XMAX) set to 60. For the second set, our script finds the mean squared velocity at each energy in bins of 0.005 meV, on up to eight randomly shifted k-meshes.", "BoltzTraP2 interpolated the bands from 313 k-points that symmetry leaves distinct, and misses further points near the edges by about 2 meV. The crystal's lattice planes lie up to 9.5 Å apart, so each k-point near a band edge was put on a line of 12 across the zone, at right angles to those planes. As a check, the sums were repeated with lines of half as many, and with a Fourier series that is smoother from one line to the next, each time with other random shifts. That changes the given tables of Seebeck coefficients and conductivities by 2% or less, with a coefficient's size taken as at least 86 μV/K and at most 500. Any that it changes by over 5%, or doesn't give, is null, as is an axis's coefficient wherever its conductivity is. So is any mass or power factor that rests on one, or itself changes by over 10%, or whose best doping isn't settled. The values along an axis are null wherever it conducts under 2% as well as the best, since the fit's errors of a few meV can exceed the bands' own dispersion along it.", "The values without an axis are for grains of all orientations side by side. It can conduct under 5% as well along c as it does at best, so the coefficient there is of little use.", "The highest power factor is sought among the dopings of 10¹⁷ to 10²¹ per cm³ that give the coefficient the carriers' own sign, and leave the Fermi level within 0.5 eV of the gap. At 900 K it is still rising at one of those limits."]}, "run_times": {"this_property": ["r²SCAN+SOC single point with band energies, 3 runs (8 atoms, 64 k-points): from 10 s (bands at 32 k-points) to 15 s (bands at 94 k-points) on 16 vCPUs (Intel Xeon), summing to 39 s.", "r²SCAN+SOC single point with band energies (8 atoms, 64 k-points, bands at 10 k-points): 20 s on 4 vCPUs (Intel Xeon).", "Gaussian-process model of a hybrid's correction to the bands, 3 runs: 1 to 2 s each on 4 vCPUs (AMD EPYC), summing to 4 s.", "HSE06+SOC single point with band energies, 2 runs (8 atoms, 36 k-points, light settings): 46 s (bands at 19 k-points) and 60 s (bands at 24 k-points) on 16 vCPUs (Intel Xeon).", "r²SCAN+SOC single point with band energies (8 atoms, 64 k-points, bands at 146 k-points): 20 s on 16 vCPUs (Intel Xeon).", "BoltzTraP2, band interpolation and Boltzmann transport, 3 runs (8 atoms, 7 bands): from 7 s (313 irreducible k-points) to 10 s (203 irreducible k-points) on 4 vCPUs (AMD EPYC), summing to 25 s.", "BoltzTraP2, band interpolation and search for valleys (8 atoms, 7 bands, 173 irreducible k-points): 3 s on 4 vCPUs (AMD EPYC).", "Together these used 47 vCPU-minutes."]}}